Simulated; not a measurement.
{"formula": "La2Cu4Ge3Si", "space_group": "P-4m2", "property": "electric field gradients and quadrupole couplings", "method": {"name": "r²SCAN", "program": "dft", "known_error": "In our tests on 74 crystals, 83 quadrupole couplings of various elements lay typically 10% from the measured ones, and within 25% four times in five, though small ones can be far off."}, "notes": ["The gradients are for atoms at rest. Vzz is the tensor's principal value of largest size. A coupling is the size of eQVzz/h, for the isotope's tabulated quadrupole moment Q (Stone, IAEA, INDC(NDS)-0833, 2021). A site's number counts its element's sites in the structure's order."], "caution": "Some of these results are doubtful; see the notes after them.", "structure": {"cell": {"a": 4.231, "c": 9.959}, "sites": [["La", "2g", 0, 0.5, 0.2499], ["Cu", "1a", 0, 0, 0], ["Cu", "1b", 0.5, 0.5, 0], ["Cu", "2g", 0, 0.5, 0.6223], ["Ge", "1c", 0.5, 0.5, 0.5], ["Ge", "2g", 0, 0.5, 0.8703], ["Si", "1d", 0, 0, 0.5]], "relaxed_in": "r²SCAN", "starting_structure": "a calculated one from the Alexandria database"}, "values": {"sites": {"La": {"Vzz_1e21_V_per_m2": 4.06, "asymmetry": 0.16, "isotope": "139La", "quadrupole_coupling_size_MHz": 20.2, "highest_NQR_line_MHz": 4.33}, "Cu1": {"Vzz_1e21_V_per_m2": -0.69, "asymmetry": 0.0, "Vzz_axis": "along c", "isotope": "63Cu", "quadrupole_coupling_size_MHz": 3.66, "highest_NQR_line_MHz": 1.83}, "Cu2": {"Vzz_1e21_V_per_m2": -0.67, "asymmetry": 0.0, "Vzz_axis": "along c", "isotope": "63Cu", "quadrupole_coupling_size_MHz": 3.55, "highest_NQR_line_MHz": 1.77}, "Cu3": {"Vzz_1e21_V_per_m2": -0.28, "asymmetry": 0.13, "Vzz_axis": "at right angles to c", "isotope": "63Cu", "quadrupole_coupling_size_MHz": 1.48, "highest_NQR_line_MHz": 0.74}, "Ge1": {"Vzz_1e21_V_per_m2": -13.5, "asymmetry": 0.0, "isotope": "73Ge", "quadrupole_coupling_size_MHz": 63.8, "highest_NQR_line_MHz": 10.6}, "Ge2": {"Vzz_1e21_V_per_m2": 2.72, "asymmetry": 0.02, "isotope": "73Ge", "quadrupole_coupling_size_MHz": 12.9, "highest_NQR_line_MHz": 2.15}, "Si": {"Vzz_1e21_V_per_m2": -4.85, "asymmetry": 0.0}}}, "ground_state": {"method": "r²SCAN", "program": "dft", "energy_above_hull_meV_per_atom": 45, "magnetic_order": "none"}, "notes_on_the_results": {"notes": ["At Cu3, a coarser mesh of k-points changes the gradient by 11%.", "By Löwdin's projections, Cu1's d orbitals hold 9.69 electrons, and dxy + dx²−y² − (dxz + dyz)/2 − dz² is +0.02, with z along the axis of Vzz; Cu2's d orbitals hold 9.69 electrons, and dxy + dx²−y² − (dxz + dyz)/2 − dz² is +0.02, with z along the axis of Vzz; Cu3's d orbitals hold 9.66 electrons, and dxy + dx²−y² − (dxz + dyz)/2 − dz² is +0.01, with z along the axis of Vzz. These counts move charge from anions to cations, so they compare only between sites with like neighbours, and to about 0.03 electron. A positive imbalance makes Vzz more positive, but uneven p orbitals, which aren't counted, often outweigh it.", "At La, Ge1, Ge2 and Si, a coarser mesh of k-points may change the gradient by up to a quarter, or by 0.04 × 10²¹ V/m² where it is small."]}, "run_times": {"this_property": ["r²SCAN single point with electric field gradients (10 atoms, 2,250 k-points): 40 s on 16 vCPUs (AMD EPYC).", "r²SCAN single point with electric field gradients (10 atoms, 1,024 k-points): 66 s on 4 vCPUs (AMD EPYC).", "r²SCAN single point (10 atoms, 486 k-points): 47 s on 4 vCPUs (AMD EPYC).", "Together these used 18 vCPU-minutes."]}}